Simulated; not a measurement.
{"material": "Pnma GeSe(100) on Pmn2₁ Te₂SO₇(110)", "family": "junctions of semiconductors and insulators", "design": {"substrate": "Te2SO7", "film": "GeSe", "fit": 1}, "method": "One abrupt interface between two stoichiometric slabs in vacuum, at 0 K, with the film strained to the substrate. Indices are on the axes of each space group's standard setting. Each crystal was relaxed beforehand in r²SCAN+rVV10 in VASP. The learned potential PET-MAD ranked its faces and endings, and with D3 chose the arrangement, and but for magnetic metals and some other magnets set the film's thinning and inner displacements and each slab's far face, which DFT holds as they are. r²SCAN+rVV10 in our DFT code (PAW, 480 eV, dipole correction) relaxed up to 6 Å on each side of the interface, and the same atoms of each slab alone, for up to three pairs of endings. The values are those of the pair with the highest work of separation less the cost of its two cuts, which is the potential's less what the bare slabs gain in DFT. Band edges are those of the unstrained bulk crystals in HSE06, plus any spin–orbit shift from r²SCAN in VASP, lined up by the atoms' potentials in each slab's middle, and followed to the interface along any field there.", "check_against_measurements": {"summary": "The valence offsets were compared with published measurements on 103 pairs, whatever face was measured, and the conduction offsets on 40, many of them derived from measured gaps. They were 0.91 and 0.93 eV off (root mean square). Half of the valence offsets were within 0.38 eV, but 19 missed by over 1 eV, and the worst by 3.9 eV. Sorted afterwards, those with a face that is said to be made neutral by a partly filled plane, or with a warning of a field, did no better than predicting no change, and those with a gap of over 6 eV were about 1.2 eV off. The work and the dipole are unchecked. About a fifth of the library was added after this comparison: most of its magnets, ordered alloys and semimetals, every crystal of over 24 atoms, and those with Pr, Nd or a noble gas.", "properties": {"valence offset": {"bar": "missed, with a mean error in a change of 0.92 eV, against a bar of 0.35 and 1.76 for predicting no change", "least_change_taken_as_resolved": "0.95 eV"}, "conduction offset": {"bar": "missed, with a mean error in a change of 0.70 eV, against a bar of 0.35 and 1.42 for predicting no change", "least_change_taken_as_resolved": "0.95 eV"}}}, "warnings": ["Nothing tests how far the two crystals would react in time, or whether this interface could be grown. Other faces, endings or oxygen contents can give very different values."], "caution": "Some of these results are doubtful; see the notes after them.", "substrate": {"formula": "Te2SO7", "space_group": "Pmn2_1", "lattice_lengths_A": [8.824, 6.931, 4.598], "face": "(110)", "cells_in_the_ending": 1, "outer_planes_before_relaxing": "O₂, O at 0.5 Å, TeS at 1.0 Å, TeO₂ at 1.6 Å", "on_the_relaxed_bare_face": "each element's outermost atom lies at a depth of 0.0 Å for O, 0.9 Å for Te and 1.3 Å for S", "hse06_gap_eV": 4.83, "r2scan_rvv10_gap_without_spin_orbit_coupling_eV": 4.11, "spin_orbit_coupling_included": true, "bare_ionisation_energy_eV": 8.3, "bare_electron_affinity_eV": 3.47}, "film": {"formula": "GeSe", "space_group": "Pnma", "lattice_lengths_A": [10.904, 3.785, 4.571], "face": "(100)", "cells_in_the_ending": 1, "outer_planes_before_relaxing": "GeSe, GeSe at 2.6 Å", "on_the_relaxed_bare_face": "each element's outermost atom lies at a depth of 0.0 Å for Ge and 0.2 Å for Se", "note": "The lattice lengths are the unstrained crystal's, and the bare levels the strained film's.", "hse06_gap_eV": 1.33, "r2scan_rvv10_gap_without_spin_orbit_coupling_eV": 1.04, "spin_orbit_coupling_included": true, "bare_ionisation_energy_eV": 4.96, "bare_electron_affinity_eV": 3.63}, "fit": "3 cells of GeSe(100) on 1 of Te₂SO₇(110), with [001] along [001], in 51.6 Å² and 140 atoms; the film is strained by +0.6% and −1.2% in the plane and +0.3% along its normal", "values": {"valence_offset_eV": 2.81, "conduction_offset_eV": -0.68, "work_of_separation_J_per_m2": 0.31, "shortest_distance_across_A": 2.51, "interface_dipole_eV": -0.52, "alignment": "straddling (type I), with the lower conduction edge in GeSe and the higher valence edge in GeSe"}, "standard_errors": {}, "definitions": {"valence_offset_eV": "The film's valence edge less the substrate's.", "conduction_offset_eV": "The film's conduction edge less the substrate's.", "work_of_separation_J_per_m2": "The energy to part the interface into two relaxed slabs, with the film still strained.", "shortest_distance_across_A": "The shortest distance between an atom of the substrate and one of the film.", "interface_dipole_eV": "How far joining raises the film's levels against the substrate's, from where a common vacuum level puts them."}, "search": ["the learned potential PET-MAD, with D3's dispersion, relaxed 32 placings, and has a work of separation of 0.37 J/m² for this one", "Te₂SO₇ ends, before relaxing and in one cell of its face, in O₂, O at 0.5 Å, TeS at 1.0 Å, TeO₂ at 1.6 Å", "GeSe ends, before relaxing and in one cell of its face, in GeSe, GeSe at 2.6 Å"], "other_endings": [], "bonding": "shortest distance across 2.51 Å (Ge–O, the film's atom first); contacts within 1.17 times their covalent radii and 0.7 Å of both atoms' shortest: none", "structure": {"cell_A": [[4.598, 0.0, 0.0], [0.0, 11.221, 0.0], [0.0, 0.0, 61.44]], "symbols": "O O O Te S O Te O O O O O O Te O S Te O O O O O O Te S O Te O O O O O O Te O S Te O O O O O O Te S O Te O O O O O O Te O S Te O O O O O O Te S O Te O O O O O O Te O S Te O O O Ge Se Se Ge Ge Se Se Ge Ge Se Se Ge Ge Se Se Ge Ge Se Se Ge Ge Se Se Ge Ge Se Se Ge Ge Se Se Ge Ge Se Se Ge Ge Se Se Ge Ge Se Se Ge Ge Se Se Ge Ge Se Se Ge Ge Se Se Ge Ge Se Se Ge", "substrate_atoms": 80, "positions_from_the_learned_potential_A": [[0.28, 1.24, 6.91], [1.91, 3.86, 6.54], [3.41, 10.55, 7.18], [0.36, 3.75, 7.41], [4.25, 0.35, 7.86], [0.48, 5.65, 8.04], [2.21, 8.93, 8.28], [3.87, 8.0, 8.25], [0.66, 10.86, 8.7], [3.39, 1.17, 8.78], [1.04, 3.09, 9.3], [3.0, 4.51, 9.42], [1.58, 7.55, 9.58], [4.5, 6.62, 9.58], [2.77, 9.85, 9.87], [1.92, 3.96, 10.22], [2.27, 0.39, 10.56], [1.07, 5.04, 10.8], [4.0, 0.44, 11.38], [2.37, 3.08, 11.3], [0.14, 8.0, 12.18], [1.7, 10.61, 12.24], [3.4, 6.07, 12.66], [4.58, 10.69, 13.04], [4.24, 7.16, 13.25], [0.42, 1.23, 13.65], [2.28, 4.47, 13.81], [4.0, 3.67, 13.93], [0.72, 6.54, 14.04], [3.4, 7.99, 14.17], [1.1, 9.95, 14.87], [3.02, 0.17, 15.0], [1.7, 3.04, 15.11], [4.58, 2.25, 15.22], [2.72, 5.48, 15.39], [1.94, 10.78, 15.79], [2.28, 7.25, 16.0], [1.1, 0.64, 16.38], [4.0, 7.32, 16.8], [2.43, 9.93, 16.86], [0.14, 3.72, 17.63], [1.7, 6.33, 17.69], [3.4, 1.79, 18.11], [4.58, 6.4, 18.49], [4.24, 2.88, 18.7], [0.42, 8.17, 19.1], [2.28, 0.19, 19.26], [4.0, 10.61, 19.38], [0.72, 2.26, 19.49], [3.4, 3.71, 19.62], [1.1, 5.66, 20.32], [3.02, 7.11, 20.45], [1.7, 9.98, 20.56], [4.58, 9.19, 20.67], [2.72, 1.2, 20.84], [1.94, 6.5, 21.24], [2.28, 2.97, 21.45], [1.1, 7.58, 21.83], [4.0, 3.04, 22.25], [2.43, 5.65, 22.31], [0.08, 10.54, 23.3], [1.7, 1.96, 23.13], [3.38, 8.57, 23.77], [4.56, 2.03, 23.89], [4.22, 9.65, 24.34], [0.48, 3.76, 24.65], [2.22, 6.96, 24.93], [3.91, 6.08, 24.98], [0.69, 9.08, 25.16], [3.33, 10.52, 25.27], [1.1, 1.19, 25.7], [2.97, 2.75, 25.81], [1.6, 5.58, 26.27], [4.53, 4.65, 26.25], [2.74, 7.96, 26.49], [1.96, 2.0, 26.6], [2.54, 9.83, 27.06], [1.12, 3.01, 27.32], [4.18, 9.76, 27.9], [2.61, 1.1, 27.55], [3.16, 7.6, 54.9], [1.43, 5.73, 54.68], [3.72, 7.61, 52.43], [0.84, 5.74, 52.21], [1.93, 7.61, 49.39], [3.64, 5.73, 49.11], [1.34, 7.6, 46.89], [4.23, 5.74, 46.61], [3.15, 7.59, 43.92], [1.44, 5.73, 43.65], [3.74, 7.6, 41.42], [0.85, 5.72, 41.15], [1.93, 7.61, 38.46], [3.64, 5.73, 38.18], [1.34, 7.6, 35.95], [4.23, 5.74, 35.68], [3.0, 7.66, 32.83], [1.29, 5.76, 32.58], [3.53, 7.59, 30.29], [0.7, 5.74, 30.11], [3.16, 0.12, 54.9], [1.43, 9.47, 54.68], [3.72, 0.12, 52.43], [0.84, 9.48, 52.21], [1.93, 0.13, 49.39], [3.64, 9.47, 49.11], [1.34, 0.12, 46.89], [4.23, 9.48, 46.61], [3.15, 0.11, 43.92], [1.44, 9.47, 43.65], [3.74, 0.12, 41.42], [0.85, 9.46, 41.15], [1.93, 0.13, 38.46], [3.64, 9.47, 38.18], [1.34, 0.12, 35.95], [4.23, 9.48, 35.68], [2.99, 0.06, 32.99], [1.32, 9.47, 32.66], [3.53, 0.16, 30.5], [0.43, 9.53, 29.74], [3.16, 3.86, 54.9], [1.43, 1.99, 54.68], [3.72, 3.87, 52.43], [0.84, 2.0, 52.21], [1.93, 3.87, 49.39], [3.64, 1.99, 49.11], [1.34, 3.86, 46.89], [4.23, 2.0, 46.61], [3.15, 3.85, 43.92], [1.44, 1.99, 43.65], [3.74, 3.86, 41.42], [0.85, 1.98, 41.15], [1.93, 3.87, 38.46], [3.64, 1.99, 38.18], [1.34, 3.86, 35.95], [4.23, 2.0, 35.68], [3.01, 3.89, 32.82], [1.31, 2.0, 32.72], [3.59, 3.85, 30.33], [0.72, 1.95, 30.24]], "relaxed_positions_A": [[0.28, 1.24, 6.91], [1.91, 3.86, 6.54], [3.41, 10.55, 7.18], [0.36, 3.75, 7.41], [4.25, 0.35, 7.86], [0.48, 5.65, 8.04], [2.21, 8.93, 8.28], [3.87, 8.0, 8.25], [0.66, 10.86, 8.7], [3.39, 1.17, 8.78], [1.04, 3.09, 9.3], [3.0, 4.51, 9.42], [1.58, 7.55, 9.58], [4.5, 6.62, 9.58], [2.77, 9.85, 9.87], [1.92, 3.96, 10.22], [2.27, 0.39, 10.56], [1.07, 5.04, 10.8], [4.0, 0.44, 11.38], [2.37, 3.08, 11.3], [0.14, 8.0, 12.18], [1.7, 10.61, 12.24], [3.4, 6.07, 12.66], [4.58, 10.69, 13.04], [4.24, 7.16, 13.25], [0.42, 1.23, 13.65], [2.28, 4.47, 13.81], [4.0, 3.67, 13.93], [0.72, 6.54, 14.04], [3.4, 7.99, 14.17], [1.1, 9.95, 14.87], [3.02, 0.17, 15.0], [1.7, 3.04, 15.11], [4.58, 2.25, 15.22], [2.72, 5.48, 15.39], [1.94, 10.78, 15.79], [2.28, 7.25, 16.0], [1.1, 0.64, 16.38], [4.0, 7.32, 16.8], [2.43, 9.93, 16.86], [0.14, 3.72, 17.63], [1.7, 6.33, 17.69], [3.4, 1.79, 18.11], [4.58, 6.4, 18.49], [4.24, 2.88, 18.7], [0.42, 8.17, 19.1], [2.28, 0.19, 19.26], [4.0, 10.61, 19.38], [0.72, 2.26, 19.49], [3.4, 3.71, 19.62], [1.1, 5.66, 20.32], [3.02, 7.11, 20.45], [1.7, 9.98, 20.56], [4.58, 9.19, 20.67], [2.72, 1.2, 20.84], [1.94, 6.5, 21.24], [2.28, 2.97, 21.45], [1.1, 7.58, 21.83], [4.0, 3.04, 22.25], [2.43, 5.65, 22.31], [0.05, 10.54, 23.19], [1.69, 2.0, 23.11], [3.35, 8.58, 23.71], [4.57, 2.05, 23.92], [4.18, 9.68, 24.28], [0.43, 3.8, 24.62], [2.19, 7.03, 24.92], [3.87, 6.12, 24.96], [0.67, 9.11, 25.08], [3.3, 10.54, 25.17], [1.09, 1.25, 25.68], [2.94, 2.81, 25.76], [1.57, 5.62, 26.23], [4.5, 4.72, 26.21], [2.69, 7.99, 26.48], [1.95, 2.07, 26.6], [2.55, 9.86, 27.11], [1.12, 3.08, 27.31], [4.2, 9.78, 27.82], [2.62, 1.18, 27.54], [3.24, 7.58, 54.76], [1.51, 5.71, 54.54], [3.8, 7.59, 52.29], [0.92, 5.72, 52.07], [2.01, 7.59, 49.25], [3.72, 5.71, 48.97], [1.42, 7.58, 46.75], [4.31, 5.72, 46.47], [3.23, 7.58, 43.78], [1.52, 5.71, 43.51], [3.82, 7.58, 41.28], [0.93, 5.71, 41.01], [2.01, 7.59, 38.32], [3.72, 5.71, 38.04], [1.42, 7.58, 35.81], [4.31, 5.72, 35.54], [3.25, 7.6, 32.74], [1.53, 5.72, 32.5], [3.84, 7.57, 30.24], [0.97, 5.69, 30.03], [3.24, 0.1, 54.76], [1.51, 9.46, 54.54], [3.8, 0.11, 52.29], [0.92, 9.46, 52.07], [2.01, 0.11, 49.25], [3.72, 9.45, 48.97], [1.42, 0.1, 46.75], [4.31, 9.46, 46.47], [3.23, 0.1, 43.78], [1.52, 9.45, 43.51], [3.82, 0.1, 41.28], [0.93, 9.45, 41.01], [2.01, 0.11, 38.32], [3.72, 9.45, 38.04], [1.42, 0.1, 35.81], [4.31, 9.46, 35.54], [3.22, 0.08, 32.9], [1.53, 9.43, 32.49], [3.83, 0.13, 30.44], [0.85, 9.5, 29.98], [3.24, 3.84, 54.76], [1.51, 1.97, 54.54], [3.8, 3.85, 52.29], [0.92, 1.98, 52.07], [2.01, 3.85, 49.25], [3.72, 1.97, 48.97], [1.42, 3.84, 46.75], [4.31, 1.98, 46.47], [3.23, 3.84, 43.78], [1.52, 1.97, 43.51], [3.82, 3.84, 41.28], [0.93, 1.97, 41.01], [2.01, 3.85, 38.32], [3.72, 1.97, 38.04], [1.42, 3.84, 35.81], [4.31, 1.98, 35.54], [3.25, 3.86, 32.76], [1.53, 1.99, 32.64], [3.83, 3.83, 30.25], [0.99, 1.96, 30.16]], "largest_force_eV_per_A": 0.173}, "notes_on_the_results": {"warnings": ["The calculated cell of GeSe differs in shape from its measured one by over 5%, so the fit and the strains may not be the real crystal's."]}, "run_times": ["structure search with the learned potential PET-MAD and D3 (140 atoms): 636 s on 16 vCPUs (AMD EPYC).", "r²SCAN+rVV10 potentials and edges of a bulk crystal in our DFT code, 2 runs (8 to 20 atoms): 7 to 8 s each on 16 vCPUs (AMD EPYC).", "HSE06 band edges of a bulk crystal in our DFT code, 2 runs (8 to 20 atoms): 10 to 12 s each on 16 vCPUs (AMD EPYC, Intel Xeon).", "r²SCAN+rVV10 relaxation of a slab in our DFT code, 3 runs (60 to 140 atoms): 65 to 1,295 s each on 16 vCPUs (AMD EPYC, Intel Xeon).", "r²SCAN+rVV10 single point of a slab in our DFT code, 3 runs (60 to 140 atoms): 47 to 213 s each on 16 vCPUs (AMD EPYC, Intel Xeon)."]}